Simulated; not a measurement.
{"formula": "Ti4Rh3Pd2", "space_group": "C2/m", "property": "plasma frequency and Fermi velocity", "method": {"name": "r²SCAN", "program": "The DFT code and BoltzTraP2 26.3.1", "known_error": "In our tests on 28 metals, its plasma frequencies missed the measured ones by 13% in the median and were mostly too high, most of all in the magnets Fe and FeSn, at 1.7 and 2.6 times the measured."}, "notes": ["BoltzTraP2 interpolated the bands from 1139 irreducible k-points. The sums over the Fermi surface are at 300 K, without spin–orbit coupling. The plasma frequency is Drude's, unscreened. All electrons are taken to have one mean free path λ, which isn't calculated. Correlations that make electrons heavier are left out."], "structure": {"cell": {"a": 8.319, "b": 4.044, "c": 8.164, "beta": 99.72}, "sites": [["Ti", "4i", 0.0289, 0, 0.346], ["Ti", "4i", 0.3444, 0, 0.1199], ["Rh", "2a", 0, 0, 0], ["Rh", "4i", 0.3417, 0, 0.4199], ["Pd", "4i", 0.3253, 0, 0.7888]], "relaxed_in": "r²SCAN", "starting_structure": "a calculated one from the Alexandria database"}, "values": {"plasma_frequency_eV": 2.67, "rms_fermi_velocity_1e5_m_per_s": 2.77, "resistivity_times_mean_free_path_1e-16_ohm_m2": 21.4, "lowest_plasma_frequency_eV": 2.21, "highest_plasma_frequency_eV": 2.87, "resistivity_times_mean_free_path_along_best_axis_1e-16_ohm_m2": 18.3, "resistivity_times_mean_free_path_along_worst_axis_1e-16_ohm_m2": 30.5}, "ground_state": {"method": "r²SCAN", "program": "dft", "energy_above_hull_meV_per_atom": 103, "magnetic_order": "none"}, "notes_on_the_results": {"notes": ["The plasma frequency is 2.87 eV at 13° from a, 2.86 along b and 2.21 at 13° from the normal to the ab plane, with a root mean square of 2.67. On their own k-mesh, these sums have 0.53 states per eV and atom at the Fermi level.", "The resistivity times λ is 18.3 × 10⁻¹⁶ Ω m² along b, 19.0 at 11° from a and 30.5 at 11° from the normal to the ab plane, with a harmonic mean of 21.4."]}, "run_times": {"this_property": ["r²SCAN single point with band energies, 5 runs (9 atoms, 320 k-points): from 10 s (bands at 164 k-points) to 24 s (bands at 1,139 k-points) on 16 vCPUs, summing to 95 s.", "BoltzTraP2, band interpolation and Boltzmann transport, 3 runs (9 atoms, 7 bands): from 3 s (164 irreducible k-points) to 8 s (1,139 irreducible k-points) on 4 vCPUs (AMD EPYC), summing to 14 s.", "Together these used 26 vCPU-minutes."]}}